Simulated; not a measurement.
{"formula": "Cs3Ce2AgS6", "space_group": "C2/m", "property": "refractive index and optical absorption", "method": {"name": "r²SCAN+rVV10 by independent particles, moved to HSE06's gap, without excitons, local fields, phonons or spin–orbit coupling", "program": "dft", "known_error": "In our tests on 54 crystals with direct gaps over 1.2 eV, it missed the refractive index measured below the gap by 3% on average, while Abbe numbers were about a quarter too high, and absorption near the edge was often only half the measured."}, "notes": ["r²SCAN+rVV10 misplaces the f levels of Ce, so the transitions from or to them are unreliable.", "The onsets share the error of HSE06's gap. In our three tests on gaps that end in an empty f level, HSE06 without spin–orbit coupling lay 0 to 1.1 eV above the measured optical gap.", "Coordinates of k are in the reciprocal axes of the conventional cell.", "The remaining notes are on the crystal's structure and ground state.", "r²SCAN leaves the 4f electron of trivalent Ce at the Fermi level, which can make an insulator a metal. A partly filled 4f shell has several states in r²SCAN, and a calculation can end in one that is up to 0.1 eV per atom above the lowest.", "r²SCAN+rVV10 puts Cu's and Ag's filled d levels too high, so such a compound's gap is typically 0.6 to 1.1 eV too narrow, and can close."], "caution": "Some of these results are doubtful; see the notes after them.", "values": {"refractive_index_at_long_wavelengths": 2.41, "electronic_permittivity": 5.83, "refractive_index_at_589_nm": 3.16, "refractive_index_at_589_nm_by_polarisation": {"nearly perpendicular to the ab plane": 2.48, "along b": 3.28, "at 6° from a": 3.65}, "birefringence_at_long_wavelengths": 0.26, "birefringence_at_589_nm": 1.162, "abbe_number": null, "onset_of_direct_absorption_at_1_per_μm_eV": 1.89, "onset_above_band_gap_eV": 0.07, "onset_of_direct_absorption_at_10_per_μm_eV": 2.0, "direct_absorption_at_589_nm_per_μm": 17, "efficiency_of_an_ideal_solar_cell_0.5_μm_thick_by_direct_absorption_percent": 24.5}, "structure": {"cell": {"a": 7.063, "b": 12.393, "c": 8.306, "beta": 106.07}, "sites": [["Cs", "2a", 0, 0, 0], ["Cs", "4g", 0, 0.344, 0], ["Ag", "2d", 0, 0.5, 0.5], ["Ce", "4h", 0, 0.1668, 0.5], ["S", "4i", 0.2154, 0, 0.6779], ["S", "8j", 0.2391, 0.322, 0.6887]], "relaxed_in": "r²SCAN+rVV10", "starting_structure": "a calculated one from the Alexandria database"}, "ground_state": {"method": "r²SCAN+rVV10", "program": "dft", "energy_above_hull_meV_per_atom": 61, "magnetic_order": "none"}, "notes_on_the_results": {"notes": ["Every transition is moved up by 0.90 eV, which makes the least direct gap 1.83 eV, as in HSE06. That is also its band gap, to within 0.02 eV.", "The transition across r²SCAN+rVV10's least direct gap, at a point near k = (0.17, 0.02, −0.31), is forbidden or nearly so: its Kane energy 2|p|²/m is under 0.01 eV. No transition at that point up to 3.0 eV higher has a mean Kane energy of 1 eV.", "Some polarisation reaches 1 per μm at 1.84 eV, and at 1.98 eV all of them do, a spread of 0.13 eV. The first polarisation lies at 4° from a and the last at 27° from c, 75° apart.", "Up to 9 eV, the mean ε₂, smoothed by 0.1 eV, has 6 peaks, of which the lowest in energy and the most prominent are 5.4 at 2.2 eV, 3.9 at 4.1 eV, 4.1 at 5.2 eV and 6.7 at 8.4 eV.", "Light of 589 nm lies above the direct gap, so the index there is the real part of a complex one, which we haven't tested and which can change fast with the wavelength. The mean index doesn't rise from 656 nm to 486, where it is 3.00 and 2.22, so it has no Abbe number.", "Sunlight (AM1.5G) offers 19.2 mA/cm² above the band gap of 1.82 eV, of which a film 500 nm thick on a mirror, with no reflection at its front, absorbs 17.6. With only the radiative loss of a perfect absorber with that gap, a film's efficiency would be 24.5%.", "Spin–orbit coupling, which is left out, narrows the band gap by 0.09 eV, and may move the onsets by as much.", "The remaining notes are on the crystal's structure and ground state.", "Its Ce comes out tetravalent, with no moment, which is doubtful in a compound without N, O, F or Cl: in our tests Ce was trivalent in all 30 such compounds that had a gap and a measured structure, though most of their formulas ask for that. So the real crystal, if it exists, may have moments on Ce, and then a narrower gap or none, whatever the method's usual error."]}, "run_times": {"this_property": ["HSE06 single point with band energies (12 atoms, 48 k-points, bands at 6 k-points): 3.2 min on 16 vCPUs (Intel Xeon).", "r²SCAN+rVV10 single point with independent-particle optics (12 atoms, 100 k-points, 139 bands, k·p interpolation between the k-points): 39 s on 16 vCPUs (Intel Xeon).", "r²SCAN+rVV10 single point with independent-particle optics (12 atoms, 100 k-points, 1 k-point for the optics, 44 empty bands): 35 s on 16 vCPUs (Intel Xeon).", "Together these used 71 vCPU-minutes."]}}